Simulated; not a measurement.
{"formula": "MnAg2Au", "space_group": "I4/mmm", "property": "magnetocrystalline anisotropy and orbital moments", "method": {"name": "r²SCAN with spin–orbit coupling, in the projected form, by second variation, summed by tetrahedra", "program": "dft", "known_error": "On 20 ferromagnetic metals in our tests, given their measured structures and orders, it had the measured easy direction for 16 and the anisotropy constant within a factor of two for 10, but another order can reverse its sign. r²SCAN has no unique form for spins that can tilt. On 60 random magnets with small cells, in the DFT code but with smearing, older PAW data and coarser k-meshes, the spin–orbit part in its multicollinear form, which we trust less, differed from the projected form's by a median of 21%, and had the other sign for 6. In the projected form, second variation came within 10% of self-consistent runs for 56 of the 58 of those that had both."}, "notes": ["With so heavy an element, second variation can be a third off a self-consistent result.", "The anisotropy is for 0 K, and includes the dipolar energy. We haven't tested the orbital moments against measurements.", "The remaining notes are on the crystal's structure and ground state.", "A non-collinear magnetic order, of which none was calculated, may be lower.", "r²SCAN can give a metal moments that are too large, or that the real one lacks, and can choose the wrong order."], "caution": "The crystal's structure or ground state is in some doubt; see the notes after the results.", "structure": {"cell": {"a": 3.995, "c": 8.466}, "sites": [["Mn", "2a", 0, 0, 0], ["Ag", "4d", 0, 0.5, 0.25], ["Au", "2b", 0, 0, 0.5]], "relaxed_in": "r²SCAN", "starting_structure": "a calculated one from the Alexandria database"}, "values": {"anisotropy_constant_MJ_per_m3": 0.33, "anisotropy_energy_meV_per_magnetic_atom": 0.14, "easy_axis": "a", "hard_axis": "[0 1 −0.21]", "direction_is_clear_of_the_k_point_error": true, "orbital_moments_μB": {"spins along a": {"Mn": -0.002, "Ag": 0.004, "Au": 0.023}, "spins along [0 0.93 1]": {"Mn": -0.016, "Ag": 0.004, "Au": 0.027}}}, "ground_state": {"method": "r²SCAN", "program": "dft", "energy_above_hull_meV_per_atom": 71, "magnetic_order": "antiferromagnetic"}, "notes_on_the_results": {"notes": ["In the calculated order, spins are opposed in 1/4 of the Mn–Mn pairs at 4.00 Å and in 1/4 at 5.09 Å. The real crystal's pattern can be another.", "Spin–orbit coupling is added to the collinear state by second variation. In r²SCAN the spin moments within atomic spheres are Mn ±4.33; Au ±0.06 and 0.00 μB.", "The easiest direction is a. Spins along [0 0.93 1] cost 0.140 meV per magnetic atom more, and along [0 1 −0.21], the hardest, 0.579. The barrier between the first two is K = 0.331 MJ/m³, to within about 0.061 from the k-points and how they are summed. The order has less symmetry than the crystal, and this is for the domain whose spins are reversed by the shortest step along [131] and kept by that along [3 1 −1].", "In meV per magnetic atom, the energy along [0 0.93 1] less that along a is made of +0.068 from spin–orbit coupling in second variation with smearing, +0.007 from removing the smearing and +0.065 from the dipolar fields between the atoms (without a sample's shape). Half the change in each element's spin–orbit energy is Mn +0.080, Ag −0.030, Au −0.024. That splits what two elements cause together equally between them, and would add up to the first part if second order were exact. Here the shares add up to +0.026, which is far from it, so they are at best a rough guide to which element causes the anisotropy.", "Orbital moments are means over a site's atoms, projected on orthogonalised (Löwdin) atomic orbitals, in second variation, and positive where parallel to the atom's spin.", "The dipolar part is summed over the spin density of the run without spin–orbit coupling. It leaves out each atom's field on itself, taking an atom to be all the points that lie nearest to it. With touching spheres as the atoms, it would be +0.063 meV per magnetic atom, in place of +0.065.", "In its projected form, r²SCAN sees the spin density only along the direction that is being tested, so a tilt of the spins away from that direction has no exchange field.", "The finest k-mesh has 4,050 points. The directions' energies are summed on it by tetrahedra, which have no smearing but converge more slowly with the k-mesh. The density, the spin and orbital moments and the elements' shares have a Gaussian smearing of 0.1 eV. The PAW data and the cutoff, of 528 eV, are the defaults of the DFT code.", "The remaining notes are on the crystal's structure and ground state.", "In its magnetic order, a distortion strains the crystal by up to 0.2%, which is averaged out in the structure that is given."]}, "run_times": {"this_property": ["r²SCAN single point (16 atoms, 150 k-points, spin-polarised): 1.7 min on 8 vCPUs (Intel Xeon).", "NumPy and SciPy, dipolar sum over the spin density: 10 s on 8 vCPUs (Intel Xeon).", "r²SCAN single point with force-theorem magnetic anisotropy, continued from the converged state, 2 runs (16 atoms, 150 k-points, spin-polarised): 23 min (1,200-point k-mesh for the non-self-consistent bands) and 58 min (4,050-point k-mesh for the non-self-consistent bands) on 8 vCPUs (Intel Xeon).", "Together these used 11 vCPU-hours."]}}